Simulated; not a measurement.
{"defect": "interstitial O", "place": "1.1 Å from the electrode's outer plane at interface 2", "stack": "amorphous Al₂O₃ between Mo(110) electrodes with 6.2 more O per nm²", "series": ["Interstitial O, in a stack of amorphous Al₂O₃ between Mo(110) electrodes with 6.2 more O per nm², by its depth", "Interstitial O at the interface, for amorphous Al₂O₃ between electrodes, by the electrode", "Interstitials at interface 2, in a stack of amorphous Al₂O₃ between Mo(110) electrodes with 6.2 more O per nm², by the element"], "model": "The clean cell has 259 atoms and an area of 112 Å², with sides of 10.3 and 10.9 Å. It repeats the electrode and the oxide with no vacuum, so it's a shorted capacitor with two interfaces, whose outer planes of metal are 19.3 Å apart. The electrode is 5 atomic planes of bcc Mo(110). It has r²SCAN's lattice. The oxide has 7 O atoms beyond its formula for each interface. So thin a glass lies partly in layers along the electrodes. The learned potential PET-MAD melted the oxide and cooled it over 19 ps to its bulk's density, with springs that kept the electrode whole and the layers from mixing. r²SCAN took one of 3 such stacks, in which less space charge was frozen than in the lowest, tried 14 local disturbances on it (none of the last round lowered it by over 0.06 eV), and relaxed its atoms and period. It is one model, and a real interface has many structures. A barrier comes from a straight line through the oxide's inner potentials, extended towards the metal, though in a glass they can bend. ", "method": "Plane-wave PAW DFT, with waves that fade out about a cutoff of 510 eV and end at 561, a shifted 2×2×1 k-mesh and 0.2 eV of Gaussian smearing, extrapolated to none. The meta-GGA r²SCAN relaxed all the atoms. The screened hybrid HSE06, the meta-GGA LAK and the GGA PBEsol are single points on its structures. Each functional's last run had a search for lower electronic states, and a free spin unless a note says otherwise. A hybrid gives the oxide the widest gap of these, and is the least suited to the metal. The learned potential PET-MAD tried it in 14 voids of this region, and relaxed 29 more starts around the best. r²SCAN relaxed 4 of the resulting forms. Before r²SCAN's lowest form was chosen, another learned potential relaxed 64 distortions of the best so far, and r²SCAN relaxed 1 of the new forms that it gave. The lattice is the clean stack's. Every formation energy includes r²SCAN's step to a 4×4×1 mesh, which is −0.01 eV. The oxide's band edges are its bulk's in the same functional, lined up by the potential at its inner atoms. A glass's lie in the tails of its bands. The cell is neutral, so any charge on the defect comes from the electrodes, whose Fermi level sets it. Every value is for this cell's 8.9 × 10¹³ defects per cm², with no correction to a lone defect. Inside the oxide that density favours smaller charges, lowers a positive defect's levels and raises a negative one's. No value has vibrations or temperature.", "known_errors": "Against 10 measured barriers for electrons, in stacks with stoichiometric interfaces, HSE06 was 1.34 eV off on average (42% of their size), mostly too low. That failed our check, as it did no better between like cases than predicting no change. Against 8 measured barriers for electrons, in stacks with oxidised interfaces, HSE06 was 0.80 eV off on average (25% of their size), mostly too low. That failed our check, as it did no better between like cases than predicting no change. A defect's shift of the barrier had the measured sign in 9 of 9 cases in HSE06, as a median over sites, though 7 of those medians were under 0.1 eV. No formation energy or size of a shift was checked. Where this model's barriers differ from a real gate's, a defect inside the oxide can take another charge there, and its energy differs by about its charge times that. In r²SCAN, doubling the cell's area (at one k-point) lowered the formation energies of charged defects inside the oxide by 0.07 to 0.21 eV in HfO₂ (four cases, averaging 3.5% of their mean size) and by 0.4 to 0.5 eV in SiO₂ (three, 23%). It moved two in amorphous Al₂O₃ by −0.1 and +0.7 eV, the second of which had rebuilt the small cell's glass, and two at an interface by up to 0.06 eV. A harder search, from other random starts, agreed within 0.02 eV in 22 of 23 sampled cases, and lowered one O vacancy in a glass by 1.4 eV (23%). Both used only PET-MAD. Further starts from another learned potential lowered 5 of 50 cases by over 0.1 eV, by a median of 0.4 eV (19%) and up to 4.8, and the method says whether this case had those. No search annealed, so a lower form can still be missed, above all in a glass.", "conventions": "A formation energy exchanges atoms with O₂ molecules. Edges and peaks count from the Fermi level, and the near atoms' places from the defect, with z rising through the oxide from interface 1 to 2. The barrier runs from the Fermi level to the oxide's conduction edge. The bands' shift fades towards a far electrode because the two are shorted. The barrier's shift follows that of the bands back to the nearer interface, and a positive one raises the electrode's effective work function. A peak is one in the density of Kohn–Sham states on the oxide's atoms near the defect, between −5 and +2.8 eV, and isn't a charge transition level. An orbital of both spins that lay wholly on those atoms would count as two states.", "formation_energy_eV": {"HSE06": -3.9, "LAK": -4.06, "r²SCAN": -4.11, "PBEsol": -4.06}, "electron_barrier_of_the_clean_interface_eV": {"HSE06": 1.72, "LAK": 1.44, "r²SCAN": 1.4, "PBEsol": 0.95}, "shift_of_that_barrier_eV": {"HSE06": 0.44, "LAK": 0.44, "r²SCAN": 0.42, "PBEsol": 0.38}, "agreement_of_the_functionals": {"formation_energy": "the same sign in all, with a spread of 0.21 eV, or 5% of its mean size", "shift_of_the_barrier": "the same sign in all, with a spread of 0.06 eV, or 14% of its mean size"}, "relaxed_structure": {"r²SCAN": {"bonds_angstrom": {"O260": {"Al178": 1.86, "Mo3": 2.08, "Mo2": 2.12, "Mo13": 2.19}}, "new_bonds_between_host_atoms_angstrom": {"Al103–O259": 1.89}, "broken_bonds_angstrom": {"Al178–O259": 3.13}, "largest_move_of_a_host_atom_angstrom": {"within 5 Å": 0.69, "beyond": 0.21}, "near_atoms_angstrom": {"O260": [0.0, 0.0, 0.0], "Al178": [-1.05, -0.55, -1.43], "Mo3": [-1.52, -0.59, 1.29], "Mo2": [1.15, -1.23, 1.28], "Mo13": [1.06, 1.57, 1.11], "O257": [-2.48, 0.18, -0.34], "O153": [2.16, 1.35, -0.56], "O258": [0.54, -0.92, -2.45], "O231": [-1.24, -2.24, -0.79], "Mo14": [-1.67, 2.24, 1.19], "O94": [1.97, -2.31, -0.31], "O213": [-1.5, 0.35, -3.0], "Mo31": [-0.27, 0.46, 3.4], "Al135": [1.46, -2.39, -2.05], "Mo6": [-1.34, -3.12, 1.18], "Al112": [2.13, 2.08, -2.15], "Al176": [0.17, 0.29, -3.69]}}}, "other_minima_without_the_electronic_search": {"r²SCAN": [{"eV_higher": 0.15, "bonded_to": "three Mo"}, {"eV_higher": 0.25, "bonded_to": "three Mo"}]}, "electrons": {"HSE06": {"oxide_edges_nearest_the_defect_in_the_clean_stack_eV": {"valence": -3.72, "conduction": 1.72}, "those_edges_as_the_layer_of_defects_shifts_them_eV": {"valence": -3.5, "conduction": 1.94}, "peaks_that_it_adds_in_that_gap": "none found", "bader_electrons_gained_by_the_electrode": -1.07, "bader_charges": {"O260": -1.36, "Al178": 2.58, "Mo3": 0.56, "Mo2": 0.58, "Mo13": 0.58}, "their_changes_from_the_clean_stack": {"Al178": 0.0, "Mo3": 0.2, "Mo2": 0.26, "Mo13": 0.25}, "spin_on_the_near_atoms_muB": 0.0, "shift_of_the_oxide's_bands_eV_by_distance_from_that_interface": {"4 Å": 0.22, "7 Å": 0.29, "10 Å": 0.25, "13 Å": 0.18, "16 Å": 0.08}}, "LAK": {"oxide_edges_nearest_the_defect_in_the_clean_stack_eV": {"valence": -3.04, "conduction": 1.44}, "those_edges_as_the_layer_of_defects_shifts_them_eV": {"valence": -2.83, "conduction": 1.66}, "peaks_that_it_adds_in_that_gap": "none found", "bader_electrons_gained_by_the_electrode": -1.09, "bader_charges": {"O260": -1.37, "Al178": 2.59, "Mo3": 0.55, "Mo2": 0.58, "Mo13": 0.58}, "their_changes_from_the_clean_stack": {"Al178": 0.0, "Mo3": 0.2, "Mo2": 0.28, "Mo13": 0.25}, "spin_on_the_near_atoms_muB": 0.0, "shift_of_the_oxide's_bands_eV_by_distance_from_that_interface": {"4 Å": 0.22, "7 Å": 0.29, "10 Å": 0.25, "13 Å": 0.18, "16 Å": 0.08}}, "r²SCAN": {"oxide_edges_nearest_the_defect_in_the_clean_stack_eV": {"valence": -2.98, "conduction": 1.4}, "those_edges_as_the_layer_of_defects_shifts_them_eV": {"valence": -2.77, "conduction": 1.6}, "peaks_that_it_adds_in_that_gap": "none found", "bader_electrons_gained_by_the_electrode": -1.06, "bader_charges": {"O260": -1.34, "Al178": 2.58, "Mo3": 0.56, "Mo2": 0.57, "Mo13": 0.58}, "their_changes_from_the_clean_stack": {"Al178": 0.0, "Mo3": 0.19, "Mo2": 0.26, "Mo13": 0.24}, "spin_on_the_near_atoms_muB": 0.0, "shift_of_the_oxide's_bands_eV_by_distance_from_that_interface": {"4 Å": 0.21, "7 Å": 0.28, "10 Å": 0.24, "13 Å": 0.17, "16 Å": 0.07}}, "PBEsol": {"oxide_edges_nearest_the_defect_in_the_clean_stack_eV": {"valence": -2.67, "conduction": 0.95}, "those_edges_as_the_layer_of_defects_shifts_them_eV": {"valence": -2.48, "conduction": 1.13}, "peaks_that_it_adds_in_that_gap": "none found", "bader_electrons_gained_by_the_electrode": -0.99, "bader_charges": {"O260": -1.29, "Al178": 2.53, "Mo3": 0.55, "Mo2": 0.55, "Mo13": 0.55}, "their_changes_from_the_clean_stack": {"Al178": 0.0, "Mo3": 0.19, "Mo2": 0.25, "Mo13": 0.24}, "spin_on_the_near_atoms_muB": 0.0, "shift_of_the_oxide's_bands_eV_by_distance_from_that_interface": {"4 Å": 0.19, "7 Å": 0.25, "10 Å": 0.22, "13 Å": 0.15, "16 Å": 0.07}}}, "run_times": ["survey of an interstitial's places with the learned potential PET-MAD (260 atoms): 163 s on 16 vCPUs (Intel Xeon).", "search of the defect's forms with the learned potential PET-MAD (260 atoms): 298 s on 16 vCPUs (Intel Xeon).", "relaxation with r²SCAN, 6 runs (259 to 260 atoms): 69 to 320 s each on 16 vCPUs (AMD EPYC).", "single point with r²SCAN, 4 runs (259 to 260 atoms): 315 to 1,179 s each on 16 vCPUs (AMD EPYC, Intel Xeon).", "relaxations with a learned potential, and not DFT (260 atoms): 10 s on one shared H100.", "single point with HSE06 (259 atoms): 155 s on one H200.", "single point with HSE06 (260 atoms): 192 s on one H100.", "single point with LAK, 2 runs (259 to 260 atoms): 894 to 1,856 s each on 16 vCPUs (AMD EPYC).", "single point with PBEsol, 2 runs (259 to 260 atoms): 379 to 781 s each on 16 vCPUs (AMD EPYC)."]}